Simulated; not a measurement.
{"formula": "AgBiPdSe3", "space_group": "P2_12_12_1", "property": "electric field gradients and quadrupole couplings", "method": {"name": "r²SCAN+rVV10", "program": "dft", "known_error": "In our tests on 74 crystals, 83 quadrupole couplings of various elements lay typically 10% from the measured ones, and within 25% four times in five, though small ones can be far off."}, "notes": ["The gradients are for atoms at rest. Vzz is the tensor's principal value of largest size. A coupling is the size of eQVzz/h, for the isotope's tabulated quadrupole moment Q (Stone, IAEA, INDC(NDS)-0833, 2021, and for Bi arXiv:2503.19488). A site's number counts its element's sites in the structure's order. The gradients are calculated with harder PAW data than usual, which can change the gradients at elements other than Bi by about a tenth.", "Spin–orbit coupling is left out, which can move the gradients at and beside Bi. In our tests it moved some heavy elements' by next to nothing, and Bi's in Bi₂Se₃ by over half.", "The remaining notes are on the crystal's structure and ground state.", "r²SCAN+rVV10 puts Cu's and Ag's filled d levels too high, so such a compound's gap is typically 0.6 to 1.1 eV too narrow, and can close.", "With spin–orbit coupling a gap in r²SCAN+rVV10 is usually too narrow, so it needn't be nearer the real one than the gap without."], "caution": "Some of these results are doubtful; see the notes after them.", "values": {"sites": {"Ag": {"Vzz_1e21_V_per_m2": -5.05, "asymmetry": 0.69}, "Bi": {"Vzz_1e21_V_per_m2": -18.5, "asymmetry": 0.81, "Vzz_axis": "at 42° to its shortest bond (to Se)", "isotope": "209Bi", "quadrupole_coupling_size_MHz": 189, "highest_NQR_line_MHz": 29.8}, "Pd": {"Vzz_1e21_V_per_m2": null}, "Se1": {"Vzz_1e21_V_per_m2": -14.4, "asymmetry": 0.14}, "Se2": {"Vzz_1e21_V_per_m2": 5.87, "asymmetry": 0.3}, "Se3": {"Vzz_1e21_V_per_m2": -16.8, "asymmetry": 0.31}}}, "structure": {"cell": {"a": 4.619, "b": 8.409, "c": 14.531}, "sites": [["Ag", "4a", 0.0409, 0.1836, 0.4483], ["Bi", "4a", 0.1005, 0.1765, 0.126], ["Pd", "4a", 0.0147, 0.595, 0.7432], ["Se", "4a", 0.187, 0.0982, 0.9165], ["Se", "4a", 0.2558, 0.3386, 0.7114], ["Se", "4a", 0.1799, 0.5606, 0.9012]], "relaxed_in": "r²SCAN+rVV10", "starting_structure": "a calculated one from the Open Quantum Materials Database"}, "ground_state": {"method": "r²SCAN+rVV10", "program": "dft", "energy_above_hull_meV_per_atom": 31, "magnetic_order": "none"}, "notes_on_the_results": {"notes": ["In 10²¹ V/m², Vzz comes out as +2.03 (asymmetry 0.69) at Pd. That isn't given as a value, since it's what is left of large parts that cancel, on which our codes have disagreed.", "By Löwdin's projections, Bi's p orbital along the axis of Vzz holds 0.83 electrons, and the two across it 0.78 each on average. These counts move charge from anions to cations, so they compare only between sites with like neighbours, and to about 0.03 electron. In our tests an imbalance of under 0.2 electron followed the gradient poorly.", "Where the asymmetry is near 1, Vzz's sign and axis say little.", "The remaining notes are on the crystal's structure and ground state.", "The crystal's relaxation moved far from the starting structure.", "The ground state's band edges weren't searched for again with spin–orbit coupling, so its gap with that may be too wide."]}, "run_times": {"this_property": ["r²SCAN+rVV10 single point with electric field gradients (24 atoms, 72 k-points, 800 eV cutoff): 90 s on 16 vCPUs (AMD EPYC).", "r²SCAN+rVV10 single point (24 atoms, 72 k-points): 52 s on 16 vCPUs (AMD EPYC).", "Together these used 38 vCPU-minutes."]}}